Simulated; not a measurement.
{"formula": "AgCoTe4", "space_group": "C2/m", "property": "surface energy and work function", "of": {"face": "(0 0 1)", "terminations": ["Ag, with Te at 1.35 Å beneath it as cut", "Te, with Te at 0.85 Å and Co at 1.68 Å beneath it as cut"]}, "method": {"name": "r²SCAN+rVV10 on a slab", "program": "dft", "known_error": "In our r²SCAN tests, work functions were 0.2 eV too low on average and up to 0.7 (37 faces of 16 crystals), and five elements' mean surface energies within 21% of measurement; compounds' are untested."}, "notes": ["The surface stress is rough: in our test on one face of a metal, it went from 0.8 to 1.9 N/m with the mesh and the thickness.", "The cut breaks 12.2 Ag–Te (2.75 to 2.96 Å) bonds per nm², for the two new faces together.", "The slab's two sides differ, so its energy and stress are their means, and any pair of numbers is in the order of the terminations.", "The slab is bare and stoichiometric. A learned potential (PET-OMat) chose its cut and starting positions, from which r²SCAN+rVV10 relaxed it, with its middle held. A reconstruction may have been missed, and no other thickness was tried.", "The values leave out spin–orbit coupling."], "values": {"mean_surface_energy_J_per_m2": 0.68, "work_function_eV": [3.71, 4.93], "mean_tensile_surface_stress_averaged_over_directions_N_per_m": 0.3, "outer_atoms_move_out_from_slab_middle_A": [{"Ag": -0.26}, {"Te": -0.1}]}, "structure": {"cell": {"a": 12.588, "b": 3.915, "c": 7.344, "beta": 124.35}, "sites": [["Ag", "2a", 0, 0, 0], ["Co", "2d", 0, 0.5, 0.5], ["Te", "4i", 0.1168, 0, 0.777], ["Te", "4i", 0.3569, 0, 0.6367]], "relaxed_in": "r²SCAN+rVV10", "starting_structure": "a calculated one from the Alexandria database", "slab": {"atoms": 18, "thickness_A": 18.2, "surface_cell": {"a": 3.92, "b": 6.59, "gamma": 107.3}}}, "ground_state": {"method": "r²SCAN+rVV10", "program": "dft", "energy_above_hull_meV_per_atom": 40, "magnetic_order": "none"}, "notes_on_the_results": {"notes": ["Another cut of this face gives 0.67 J/m²."]}, "run_times": {"this_property": ["The learned potential PET-OMat, first guess at the structure, which DFT may not use (6 atoms): 9 s on 4 vCPUs (AMD EPYC).", "The learned potential PET-OMat, screening and relaxations of candidate slabs, 3 runs (at most 112 atoms): from 42 s (1 face) to 5.3 min (15 faces) on 16 vCPUs (AMD EPYC), summing to 6.9 min.", "r²SCAN+rVV10 relaxation in a fixed cell, 6 runs (cell with vacuum): from 52 s (18 atoms, 60 k-points, 4 steps) to 5.8 min (36 atoms, 30 k-points, 9 steps) on 16 vCPUs (Intel Xeon), summing to 15 min.", "r²SCAN+rVV10 single point, 11 runs: from 28 s (6 atoms, 1,386 k-points) to 2.0 min (36 atoms, 63 k-points, cell with vacuum) on 16 vCPUs, summing to 12 min.", "Together these used 9.3 vCPU-hours.", "These runs were for 6 cuts of its faces together."]}}